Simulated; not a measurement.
{"series": "Wurtzites with 4 Y on cation sites, in a cell of 48 formula units, stress-free", "what_changes": "the host", "about": "These values are gathered from the members' own records, and the series may have further members that aren't given here. A pair of members is compared in the methods that have both. The methods disagree on it if two put it in opposite orders, each by more than any stated margin, and it's otherwise too close to tell if one is within that margin. Signs are counted likewise. A percentage is null where the mean size is within the margin. Agreement between methods doesn't show that they're right.", "quantities": [{"quantity": "the rock salt phase's energy over the wurtzite phase's, in meV per formula unit", "methods_and_checks": ["DFT, from structures that the learned potential PET-MAD proposed. Each semilocal functional has its own relaxations, and any other method is a single point on those of r²SCAN+rVV10. Rock salt's cations are always quasi-random. The nearest checks against measurements follow, for r²SCAN+rVV10. The dopant's share past which rock salt is lower than wurtzite, against where it first appears in films: 33% off on 4 values (mark 25%). This missed our marks. It's 49% against 35 to 40% in AlScN, 37% against 58% in ZnMgO, and 19% against 30% in AlCrN."], "members": [{"member": "AlN", "r²SCAN+rVV10": 336.8, "r²SCAN": 378.3, "PBEsol": 236.9, "LDA": 227.2, "HSE06": 328.3}, {"member": "GaN", "r²SCAN+rVV10": 745.7, "r²SCAN": 800.3, "PBEsol": 707.4, "LDA": 721.6, "HSE06": 811.0}, {"member": "Al0.75Sc0.25N", "r²SCAN+rVV10": 184.1, "r²SCAN": 228.5, "PBEsol": 102.4, "LDA": 85.4, "HSE06": 190.3}, {"member": "Al0.67Sc0.33N", "r²SCAN+rVV10": 126.3, "r²SCAN": 170.9, "PBEsol": 54.8, "LDA": 35.7, "HSE06": 137.2}, {"member": "Al0.83Sc0.17N", "r²SCAN+rVV10": 230.1, "r²SCAN": 273.8, "PBEsol": 142.5, "LDA": 127.6, "HSE06": 231.6}, {"member": "Ga0.75Sc0.25N", "r²SCAN+rVV10": 391.1, "r²SCAN": 444.6, "PBEsol": 363.9, "LDA": 359.0, "HSE06": 451.9}], "agreement": {"margin": 2.0, "all methods": {"on_each_member's_sign": {"agree": 6, "disagree": 0}, "on_each_pair's_order": {"agree": 15, "disagree": 0}}, "r²SCAN against r²SCAN+rVV10": {"on_each_member's_sign": {"agree": 6, "disagree": 0}, "on_each_pair's_order": {"agree": 15, "disagree": 0}, "mean_difference": 47.0, "mean_absolute_difference_as_percent_of_the_mean_size": 14.0, "mean_absolute_difference_in_changes_between_members_as_percent_of_their_mean_size": 2.5}, "PBEsol against r²SCAN+rVV10": {"on_each_member's_sign": {"agree": 6, "disagree": 0}, "on_each_pair's_order": {"agree": 15, "disagree": 0}, "mean_difference": -67.7, "mean_absolute_difference_as_percent_of_the_mean_size": 20.2, "mean_absolute_difference_in_changes_between_members_as_percent_of_their_mean_size": 13.6}, "LDA against r²SCAN+rVV10": {"on_each_member's_sign": {"agree": 6, "disagree": 0}, "on_each_pair's_order": {"agree": 15, "disagree": 0}, "mean_difference": -76.3, "mean_absolute_difference_as_percent_of_the_mean_size": 22.7, "mean_absolute_difference_in_changes_between_members_as_percent_of_their_mean_size": 16.9}, "HSE06 against r²SCAN+rVV10": {"on_each_member's_sign": {"agree": 6, "disagree": 0}, "on_each_pair's_order": {"agree": 15, "disagree": 0}, "mean_difference": 22.7, "mean_absolute_difference_as_percent_of_the_mean_size": 7.6, "mean_absolute_difference_in_changes_between_members_as_percent_of_their_mean_size": 14.4}}}, {"quantity": "the wurtzite phase's gap, in eV", "methods_and_checks": ["DFT, from structures that the learned potential PET-MAD proposed. Each semilocal functional has its own relaxations, and any other method is a single point on those of r²SCAN+rVV10. The gap counts a defect's level. The nearest checks against measurements follow. The HSE06 gap, against AlScN, AlBN, AlYN and ZnMgO films: 12% off on 13 values (mark 10%); the changes are 39% off; 7 of 8 go the right way. This missed our marks."], "members": [{"member": "AlN", "r²SCAN+rVV10": 4.18, "r²SCAN": 4.2, "PBEsol": 3.49, "LDA": 3.72, "HSE06": 4.96}, {"member": "GaN", "r²SCAN+rVV10": 2.35, "r²SCAN": 2.34, "PBEsol": 1.9, "LDA": 2.13, "HSE06": 3.21}, {"member": "Al0.75Sc0.25N", "r²SCAN+rVV10": 3.63, "r²SCAN": 3.66, "PBEsol": 3.17, "LDA": 3.13, "HSE06": 4.51}, {"member": "Al0.67Sc0.33N", "r²SCAN+rVV10": 3.49, "r²SCAN": 3.51, "PBEsol": 3.06, "LDA": 3.04, "HSE06": 4.33}, {"member": "Al0.83Sc0.17N", "r²SCAN+rVV10": 3.84, "r²SCAN": 3.87, "PBEsol": 3.36, "LDA": 3.35, "HSE06": 4.69}, {"member": "Ga0.75Sc0.25N", "r²SCAN+rVV10": 2.69, "r²SCAN": 2.71, "PBEsol": 2.27, "LDA": 2.44, "HSE06": 3.49}], "agreement": {"margin": 0.03, "all methods": {"on_each_member's_sign": {"agree": 6, "disagree": 0}, "on_each_pair's_order": {"agree": 15, "disagree": 0}}, "r²SCAN against r²SCAN+rVV10": {"on_each_member's_sign": {"agree": 6, "disagree": 0}, "on_each_pair's_order": {"agree": 15, "disagree": 0}, "mean_difference": 0.0183, "mean_absolute_difference_as_percent_of_the_mean_size": 0.6, "mean_absolute_difference_in_changes_between_members_as_percent_of_their_mean_size": 1.8}, "PBEsol against r²SCAN+rVV10": {"on_each_member's_sign": {"agree": 6, "disagree": 0}, "on_each_pair's_order": {"agree": 15, "disagree": 0}, "mean_difference": -0.488, "mean_absolute_difference_as_percent_of_the_mean_size": 14.5, "mean_absolute_difference_in_changes_between_members_as_percent_of_their_mean_size": 11.9}, "LDA against r²SCAN+rVV10": {"on_each_member's_sign": {"agree": 6, "disagree": 0}, "on_each_pair's_order": {"agree": 15, "disagree": 0}, "mean_difference": -0.395, "mean_absolute_difference_as_percent_of_the_mean_size": 11.7, "mean_absolute_difference_in_changes_between_members_as_percent_of_their_mean_size": 16.7}, "HSE06 against r²SCAN+rVV10": {"on_each_member's_sign": {"agree": 6, "disagree": 0}, "on_each_pair's_order": {"agree": 15, "disagree": 0}, "mean_difference": 0.835, "mean_absolute_difference_as_percent_of_the_mean_size": 24.8, "mean_absolute_difference_in_changes_between_members_as_percent_of_their_mean_size": 5.4}}}, {"quantity": "the barrier to uniform reversal by the layered hexagonal structure, in meV per formula unit", "methods_and_checks": ["DFT, from structures that the learned potential PET-MAD proposed. Each semilocal functional has its own relaxations, and any other method is a single point on those of r²SCAN+rVV10. A barrier is its top over the starting state, so it leaves out the larger climb from any lower structure on the way. Barriers have no measured values. The nearest checks against measurements follow, for r²SCAN+rVV10. The steepest slope of a uniform reversal's energy against its polarisation, in stress-free cells, against alloy films' coercive fields: 4.0 times as large on 9 values (mark 50%). This missed our marks. In clamped AlScN it's 6 times. Films switch by nuclei and moving walls. That slope's relative changes, against those of coercive fields: the changes are 39% off; 12 of 14 go the right way. This met our marks."], "members": [{"member": "AlN", "r²SCAN+rVV10": 217.4, "r²SCAN": 226.4, "PBEsol": 178.6, "LDA": 178.2, "HSE06": 212.7}, {"member": "GaN", "r²SCAN+rVV10": 415.9, "r²SCAN": 422.2, "PBEsol": 391.7, "LDA": 406.8, "HSE06": 417.6}, {"member": "Al0.75Sc0.25N", "r²SCAN+rVV10": 124.5, "r²SCAN": 133.8, "PBEsol": 88.5, "LDA": 84.1, "HSE06": 120.8}, {"member": "Al0.67Sc0.33N", "r²SCAN+rVV10": 89.9, "r²SCAN": 99.3, "PBEsol": 58.3, "LDA": 52.7, "HSE06": 87.1}, {"member": "Al0.83Sc0.17N", "r²SCAN+rVV10": 153.4, "r²SCAN": 163.1, "PBEsol": 114.7, "LDA": 110.9, "HSE06": 149.2}, {"member": "Ga0.75Sc0.25N", "r²SCAN+rVV10": 219.8, "r²SCAN": 229.7, "PBEsol": 198.4, "LDA": 201.2, "HSE06": 226.4}], "agreement": {"margin": 2.0, "all methods": {"on_each_member's_sign": {"agree": 6, "disagree": 0}, "on_each_pair's_order": {"agree": 15, "disagree": 0}}, "r²SCAN against r²SCAN+rVV10": {"on_each_member's_sign": {"agree": 6, "disagree": 0}, "on_each_pair's_order": {"agree": 15, "disagree": 0}, "mean_difference": 8.93, "mean_absolute_difference_as_percent_of_the_mean_size": 4.4, "mean_absolute_difference_in_changes_between_members_as_percent_of_their_mean_size": 1.0}, "PBEsol against r²SCAN+rVV10": {"on_each_member's_sign": {"agree": 6, "disagree": 0}, "on_each_pair's_order": {"agree": 15, "disagree": 0}, "mean_difference": -31.8, "mean_absolute_difference_as_percent_of_the_mean_size": 15.6, "mean_absolute_difference_in_changes_between_members_as_percent_of_their_mean_size": 6.8}, "LDA against r²SCAN+rVV10": {"on_each_member's_sign": {"agree": 6, "disagree": 0}, "on_each_pair's_order": {"agree": 15, "disagree": 0}, "mean_difference": -31.2, "mean_absolute_difference_as_percent_of_the_mean_size": 15.3, "mean_absolute_difference_in_changes_between_members_as_percent_of_their_mean_size": 11.8}, "HSE06 against r²SCAN+rVV10": {"on_each_member's_sign": {"agree": 6, "disagree": 0}, "on_each_pair's_order": {"agree": 15, "disagree": 0}, "mean_difference": -1.18, "mean_absolute_difference_as_percent_of_the_mean_size": 1.9, "mean_absolute_difference_in_changes_between_members_as_percent_of_their_mean_size": 3.8}}}, {"quantity": "the barrier on the lowest free path found, in meV per formula unit", "methods_and_checks": ["DFT, from structures that the learned potential PET-MAD proposed. Each semilocal functional has its own relaxations, and any other method is a single point on those of r²SCAN+rVV10. A barrier is its top over the starting state, so it leaves out the larger climb from any lower structure on the way. On a free path the rows of atoms needn't reverse in step, so its barrier depends on the cell's size. The main method is r²SCAN+rVV10. The other methods have only the saddle that is highest in the main one. Barriers have no measured values. The nearest checks against measurements follow, for r²SCAN+rVV10. The steepest slope of a uniform reversal's energy against its polarisation, in stress-free cells, against alloy films' coercive fields: 4.0 times as large on 9 values (mark 50%). This missed our marks. In clamped AlScN it's 6 times. Films switch by nuclei and moving walls. That slope's relative changes, against those of coercive fields: the changes are 39% off; 12 of 14 go the right way. This met our marks."], "members": [{"member": "AlN", "r²SCAN+rVV10": 74.6, "r²SCAN": 71.0, "PBEsol": 73.4, "LDA": 76.5, "HSE06": 71.4}, {"member": "GaN", "r²SCAN+rVV10": 101.7, "r²SCAN": 95.5, "PBEsol": 95.6, "LDA": 102.6, "HSE06": 92.5}, {"member": "Al0.75Sc0.25N", "r²SCAN+rVV10": 64.3, "r²SCAN": 61.9, "PBEsol": 59.8, "LDA": 62.0, "HSE06": 60.0}, {"member": "Al0.67Sc0.33N", "r²SCAN+rVV10": 62.4, "r²SCAN": 62.3, "PBEsol": 54.4, "LDA": 52.9, "HSE06": 59.8}, {"member": "Al0.83Sc0.17N", "r²SCAN+rVV10": 62.6, "r²SCAN": 59.5, "PBEsol": 61.4, "LDA": 64.2, "HSE06": 58.7}, {"member": "Ga0.75Sc0.25N", "r²SCAN+rVV10": 77.5, "r²SCAN": 73.8, "PBEsol": 71.8, "LDA": 76.7, "HSE06": 71.7}], "agreement": {"margin": 2.0, "all methods": {"on_each_member's_sign": {"agree": 6, "disagree": 0}, "on_each_pair's_order": {"agree": 11, "disagree": 2, "too_close_to_tell": 2}}, "r²SCAN against r²SCAN+rVV10": {"on_each_member's_sign": {"agree": 6, "disagree": 0}, "on_each_pair's_order": {"agree": 12, "disagree": 0, "too_close_to_tell": 3}, "mean_difference": -3.18, "mean_absolute_difference_as_percent_of_the_mean_size": 4.3, "mean_absolute_difference_in_changes_between_members_as_percent_of_their_mean_size": 13.9}, "PBEsol against r²SCAN+rVV10": {"on_each_member's_sign": {"agree": 6, "disagree": 0}, "on_each_pair's_order": {"agree": 11, "disagree": 0, "too_close_to_tell": 4}, "mean_difference": -4.45, "mean_absolute_difference_as_percent_of_the_mean_size": 6.0, "mean_absolute_difference_in_changes_between_members_as_percent_of_their_mean_size": 19.8}, "LDA against r²SCAN+rVV10": {"on_each_member's_sign": {"agree": 6, "disagree": 0}, "on_each_pair's_order": {"agree": 11, "disagree": 0, "too_close_to_tell": 4}, "mean_difference": -1.37, "mean_absolute_difference_as_percent_of_the_mean_size": 3.8, "mean_absolute_difference_in_changes_between_members_as_percent_of_their_mean_size": 28.0}, "HSE06 against r²SCAN+rVV10": {"on_each_member's_sign": {"agree": 6, "disagree": 0}, "on_each_pair's_order": {"agree": 11, "disagree": 0, "too_close_to_tell": 4}, "mean_difference": -4.83, "mean_absolute_difference_as_percent_of_the_mean_size": 6.5, "mean_absolute_difference_in_changes_between_members_as_percent_of_their_mean_size": 16.4}}}, {"quantity": "the polarisation that reverses by the layered hexagonal structure, in μC/cm²", "methods_and_checks": ["DFT, from structures that the learned potential PET-MAD proposed. Each semilocal functional has its own relaxations, and any other method is a single point on those of r²SCAN+rVV10. The nearest checks against measurements follow, for r²SCAN+rVV10. The polarisation, against the remanent one of AlScN, AlBN, AlYN, AlGdN, GaScN and ZnMgO films: 7% off on 15 values (mark 10%); the changes are 37% off; 6 of 6 go the right way. This met our marks."], "members": [{"member": "AlN", "r²SCAN+rVV10": 126.9, "r²SCAN": 126.7, "PBEsol": 125.7, "LDA": 127.7}, {"member": "GaN", "r²SCAN+rVV10": 127.2, "r²SCAN": 126.6, "PBEsol": 127.0, "LDA": 129.5}, {"member": "Al0.75Sc0.25N", "r²SCAN+rVV10": 108.7, "r²SCAN": 109.2, "PBEsol": 107.0, "LDA": 107.7}, {"member": "Al0.67Sc0.33N", "r²SCAN+rVV10": 101.2, "r²SCAN": 102.3, "PBEsol": 98.6, "LDA": 98.4}, {"member": "Al0.83Sc0.17N", "r²SCAN+rVV10": 114.9, "r²SCAN": 115.1, "PBEsol": 113.5, "LDA": 114.7}, {"member": "Ga0.75Sc0.25N", "r²SCAN+rVV10": 112.8, "r²SCAN": 112.9, "PBEsol": 113.0, "LDA": 114.7}], "agreement": {"margin": 0.3, "all methods": {"on_each_member's_sign": {"agree": 6, "disagree": 0}, "on_each_pair's_order": {"agree": 13, "disagree": 0, "too_close_to_tell": 2}}, "r²SCAN against r²SCAN+rVV10": {"on_each_member's_sign": {"agree": 6, "disagree": 0}, "on_each_pair's_order": {"agree": 14, "disagree": 0, "too_close_to_tell": 1}, "mean_difference": 0.183, "mean_absolute_difference_as_percent_of_the_mean_size": 0.4, "mean_absolute_difference_in_changes_between_members_as_percent_of_their_mean_size": 5.7}, "PBEsol against r²SCAN+rVV10": {"on_each_member's_sign": {"agree": 6, "disagree": 0}, "on_each_pair's_order": {"agree": 14, "disagree": 0, "too_close_to_tell": 1}, "mean_difference": -1.15, "mean_absolute_difference_as_percent_of_the_mean_size": 1.1, "mean_absolute_difference_in_changes_between_members_as_percent_of_their_mean_size": 10.0}, "LDA against r²SCAN+rVV10": {"on_each_member's_sign": {"agree": 6, "disagree": 0}, "on_each_pair's_order": {"agree": 13, "disagree": 0, "too_close_to_tell": 2}, "mean_difference": 0.167, "mean_absolute_difference_as_percent_of_the_mean_size": 1.3, "mean_absolute_difference_in_changes_between_members_as_percent_of_their_mean_size": 18.9}}}]}